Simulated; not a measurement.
{"formula": "Ag2CuS2", "space_group": "Immm", "property": "optical response and colour of a metal", "method": {"name": "r²SCAN", "program": "dft", "known_error": "In our tests on 21 metals, its reflectance near 633 nm missed the measured one by 4 percentage points in the median, but by 19 to 28 in copper, TiN and AuAl₂, and in an earlier test by 38 in VN."}, "notes": ["The spectrum is that of independent particles, without local fields or spin–orbit coupling. The free electrons' damping isn't calculated, but taken as 0.1 eV. The transitions between bands are smeared by 0.1 eV, and their lifetimes, which would smooth peaks and dips, are left out.", "A reflectance is a flat surface's at normal incidence, and the colour is that of its mirror reflection in daylight. They and ε are means over polarisations. The film is free-standing and has that mean ε, and the sunlight is AM1.5G. The sphere is far smaller than the wavelength, and a value for a range is a mean over photon energy.", "r²SCAN puts the filled d bands of Ag and Cu too high, so any transitions from them begin too low, in a true metal by some tenths of an eV.", "The lowest plasmon is taken as the first energy at which ε₁ rises through zero with an ε₂ under 2, or under 5 if that zero is sharp. The strongest peak of energy loss can lie far higher. Over 8 eV ε₁ often grazes zero, so the plasmon can be many eV wide, and another zero could have counted. Its energy hasn't been tested against measurement."], "values": {"unscreened_plasma_energy_of_free_electrons_eV": 3.5, "least_unscreened_plasma_energy_over_polarisations_eV": 1.3, "polarisation_of_plasmon_and_onset": "along a", "lowest_plasmon_eV": 13.11, "interband_onset_eV": 0.8, "reflectance_percent": {"450 nm": 26, "550 nm": 28, "633 nm": 27, "650 nm": 28}, "permittivity_at_633_nm": {"ε1": 6.1, "ε2": 4.1}, "interband_ε2": {"0.5 eV": 0.02, "0.75 eV": 0.21, "1 eV": 4.9, "1.25 eV": 4.5, "1.5 eV": 3.9, "2 eV": 4.3, "3 eV": 4.1, "5 eV": 6.5}, "colour_CIELAB": {"L*": 60, "a*": -5, "b*": 2, "C*": 5}, "sunlight_absorbed_by_an_opaque_piece_percent": 66, "daylight_through_a_10_nm_film_percent": 54, "width_of_hyperbolic_range_eV": 0.37, "absorption_of_a_small_sphere_in_water_um2_per_um3": {"400 to 700 nm": 16, "700 to 1350 nm": 11}, "mean_interband_ε2_from_800_to_2500_nm": 2.9}, "structure": {"cell": {"a": 3.389, "b": 4.446, "c": 13.207}, "sites": [["Ag", "4i", 0, 0, 0.2979], ["Cu", "2a", 0, 0, 0], ["S", "4j", 0.5, 0, 0.1155]], "relaxed_in": "r²SCAN", "starting_structure": "a calculated one from the Alexandria database"}, "ground_state": {"method": "r²SCAN", "program": "dft", "energy_above_hull_meV_per_atom": 81, "magnetic_order": "none"}, "notes_on_the_results": {"notes": ["The free electrons' plasma energy is 3.50 eV (4.4 along a, 1.3 along b and 3.9 along c). The plasmon is given for light polarised along a, where the crystal conducts best. That polarisation's ε₁ first rises through zero at 1.94 eV, but with an ε₂ of 3.0 that is too damped to count as a plasmon. With such a loss a zero counts only if its width is under a fifth of its energy, and this one's width is 0.49 eV. The lowest zero that is sharp, or has little loss, is the plasmon at 13.11 eV. By axis, the lowest plasmons are: none under 8 eV (a zero at 1.94 eV is too damped) along a, 0.47 eV along b and none under 8 eV (a zero at 1.18 eV is too damped) along c.", "Up to 8 eV, the mean ε₂ of the transitions between bands has local peaks of 5.0 at 1.1 eV, 7.1 at 2.3 eV and 6.9 at 4.8 eV. For light polarised along a, the ε₂ of the transitions between bands first reaches 1 at 0.80 eV. A clear window, in which it stays under 1 just above the plasmon, is looked for only where the plasmon lies under 5 eV.", "At 633 nm, by axis, ε is 0.17 + 2.9i along a, 8.1 + 2.1i along b and 9.9 + 7.3i along c. Depending on the polarisation, it reflects 22% along a, 24% along b and 33% along c, a contrast of 11 points.", "Between 0.5 and 5 eV, a small sphere of it in water absorbs with its most prominent peak at 1.80 eV, where its cross-section for each volume is 17 μm² per μm³ and ε is −1.8 + 3.9i for the polarisation that absorbs most. By 5 eV that cross-section has risen further, to 38. The sphere's plasmon needs ε₁ near −3.5 and a small ε₂.", "From 0.52 eV to 0.89 eV the crystal is hyperbolic: ε₁ is negative for one polarisation and positive for another, and in both larger in size than ε₂. The loss matters least at 0.65 eV, where ε is −33 + 7.0i along a, 3.5 + 0.69i along b and −23 + 5.5i along c. Its lower end is set by the positive ε₁, and just beyond it ε is 1.0 + 1.3i along b. Its upper end is set by the negative ε₁, and just beyond it ε is −7.6 + 7.6i along a."]}, "run_times": {"this_property": ["r²SCAN single point with independent-particle optics (5 atoms, 640 k-points, 320-point k-mesh for the optics, 65 bands, k·p interpolation between the k-points): 39 s on 4 vCPUs (AMD EPYC)."]}}